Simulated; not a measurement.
{"formula": "SrPdZn2Ga", "space_group": "Imm2", "property": "plasma frequency and Fermi velocity", "method": {"name": "r²SCAN", "program": "Our DFT code and BoltzTraP2 26.3.1", "known_error": "In our tests on 28 metals, its plasma frequencies missed the measured ones by 13% in the median and were mostly too high, most of all in the magnets Fe and FeSn, at 1.7 and 2.6 times the measured."}, "notes": ["BoltzTraP2 interpolated the bands from 2293 irreducible k-points. The sums over the Fermi surface are at 300 K, without spin–orbit coupling. The plasma frequency is Drude's, unscreened. All electrons are taken to have one mean free path λ, which isn't calculated. Correlations that make electrons heavier are left out."], "values": {"plasma_frequency_eV": 5.49, "rms_fermi_velocity_1e5_m_per_s": 7.93, "resistivity_times_mean_free_path_1e-16_ohm_m2": 13.3, "lowest_plasma_frequency_eV": 4.82, "highest_plasma_frequency_eV": 5.79, "resistivity_times_mean_free_path_along_best_axis_1e-16_ohm_m2": 11.1, "resistivity_times_mean_free_path_along_worst_axis_1e-16_ohm_m2": 19.7}, "structure": {"cell": {"a": 4.436, "b": 4.439, "c": 10.181}, "sites": [["Sr", "2a", 0, 0, 0], ["Pd", "2b", 0, 0.5, 0.247], ["Zn", "2a", 0, 0, 0.3719], ["Zn", "2b", 0, 0.5, 0.7498], ["Ga", "2a", 0, 0, 0.6287]], "relaxed_in": "r²SCAN", "starting_structure": "a calculated one from the Alexandria database"}, "ground_state": {"method": "r²SCAN", "program": "our DFT code", "energy_above_hull_meV_per_atom": 57, "magnetic_order": "none"}, "repeats": [{"of": "a sum over the Fermi surface", "report": ["Fermi surface at 300 K, on the structure that our DFT code relaxed, by BoltzTraP2 on VASP's bands in r²SCAN without spin–orbit coupling.", "The plasma frequency is 5.79 eV along a, 5.79 along b and 4.82 along c, with a root mean square of 5.48. The root-mean-square velocity is 7.93 × 10⁵ m/s. On its own k-mesh and at 300 K, this sum has 0.37 states per eV and atom at the Fermi level.", "With one mean free path for all electrons, the resistivity times that path is 11.1 × 10⁻¹⁶ Ω m² along b, 11.8 along a and 19.7 along c, with a harmonic mean of 13.3.", "Each run chooses its own uniform k-mesh, which here has 16,200 points, so part of any difference from another run may be the mesh's."], "run_times": {"this_calculation": ["BoltzTraP2, band interpolation and Boltzmann transport, 4 runs (5 atoms, 4 bands): from 9 s (152 irreducible k-points) to 34 s (2,293 irreducible k-points) on 4 vCPUs, summing to 66 s."]}}], "notes_on_the_results": {"notes": ["The plasma frequency is 5.79 eV along a, 5.79 along b and 4.82 along c, with a root mean square of 5.49. On their own k-mesh, these sums have 0.37 states per eV and atom at the Fermi level.", "The resistivity times λ is 11.1 × 10⁻¹⁶ Ω m² along b, 11.8 along a and 19.7 along c, with a harmonic mean of 13.3."]}, "run_times": {"this_property": ["Our DFT code, r²SCAN single point with band energies, 5 runs (5 atoms, 480 k-points): from 20 s (bands at 152 k-points) to 37 s (bands at 320 k-points) on 4 vCPUs (AMD EPYC), summing to 2.5 min.", "Our DFT code, r²SCAN single point with band energies, 2 runs (5 atoms, 480 k-points): 15 s (bands at 787 k-points) and 24 s (bands at 2,293 k-points) on 16 vCPUs (AMD EPYC).", "BoltzTraP2, band interpolation and Boltzmann transport, 4 runs (5 atoms, 4 bands): from 9 s (320 irreducible k-points) to 44 s (2,293 irreducible k-points) on 4 vCPUs, summing to 74 s.", "Together these used 25 vCPU-minutes."]}}